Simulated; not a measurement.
{"material": "amorphous HfO₂", "defect": "Sn in place of Hf", "method": "These results are calculated by density functional theory, in the hybrid HSE06 unless a key names another functional. The film is modelled by 6 periodic cells, with no surface, which were chosen from 12 for a low energy and a wide gap. First the learned potential PET-MAD-S 1.6 quenched them from the melt at about 70 K/ps, with springs to keep hot anions from pairing. r²SCAN then aged each by keeping whichever of over 100 local disturbances lowered it, and r²SCAN+rVV10 relaxed it to zero stress. Plain r²SCAN then relaxed its atoms once more. Each site is a random Hf atom of a cell. The film only relaxes about the defect, and isn't melted or annealed with it, so an impurity that was there during growth may be bonded otherwise. Our plane-wave PAW DFT code relaxed each charge at fixed volume and spin, first in r²SCAN (500 eV) from distorted starts and from the neighbouring charges' structures, and then in HSE06 (450 eV) from the best of those, at Γ. Spin–orbit coupling and zero-point motion are left out. Charged cells have Kumagai and Oba's correction, and vertical levels that of Gake et al., both in our own code, with the film's dielectric constants from perturbation theory in r²SCAN, at Γ in one to three of its cells.", "known_error": "In our tests, mostly on vacancies, H and main-group guests in oxides and nitrides, a site's thermodynamic level in HSE06 moved by 0.05 eV in VASP at the same structures (root mean square), by 0.2 in a cell four times as large, and by 0.2 with 60% more starts, which moved a mean of six sites by 0.1. Most hardly moved, and a few by 1 eV or more. Those starts moved HSE06's vertical levels by 0.4 eV, and formation energies in both HSE06 and r²SCAN by 0.2, apart from two sites in Si₃N₄. Where we compared them, HSE06's gaps of such cells lay from about 1.5 eV under measured ones (SiO₂ and AlN) to about 1 over (Nb₂O₅), so whether a level near an edge is in a real film's gap isn't settled.", "check_against_measurements": "In HSE06, eleven vertical levels in amorphous oxides were 0.9 eV from measured absorption, photoemission and detrapping energies (root mean square), which misses our bar of 0.6, though an absorption also has the attraction that these leave out. The error in a change was 1.2 eV, against 2.1 for predicting none. HSE06's thermodynamic levels in two silicate glasses failed against redox potentials in melts: under 80% of pairs were in order, and changes were worse than predicting none. A melt compensates each charge and these cells don't, and the errors follow the defect's charge, by about 1 eV for each unit.", "definitions": "A level is the Fermi level at which two relaxed charges are equal in energy, whatever barrier lies between them. A vertical level keeps the atoms of its first charge, and has no attraction between electron and hole. Each method's edges are its own highest filled and lowest empty levels of the same cell with nothing added. They can be tail states, and they and the film's own traps can lie on the miscoordinated atoms that a fast quench leaves. U is the level at which a charge gains an electron less that at which it loses one. It is given only at sites where every carrier is on or beside the defect, and the spin on the Sn changes in both steps with no bond between anions made or broken, so its mean needn't be the difference of the mean levels. A carrier counts as spread if under about half of it lies in a sphere of 15 atoms' volume. So small a cell can't hold a shallow, hydrogen-like state. A state with no unpaired electron is spin-restricted. Each method has its own state of each charge, which is the lowest that it found, except that one with a spread carrier has to be 0.7 eV lower to count, and one with a carrier trapped elsewhere 0.5 eV. Charges that weren't tried can be lower, as the film itself can trap further carriers. A bond is any contact within 0.45 Å of the covalent radii's sum that no third atom bridges at over 80°. Formation energies have the Fermi level at the method's own valence edge, and exchange atoms with grey Sn and hcp Hf. They leave out what the glass itself gained, where undoing the defect shows a gain. If the Sn held all the change, its formal valence would be the charge plus 4.", "charges_tried": ["+1", "0", "−1", "−2"], "sites": 6, "levels": [{"charges": "+1/0", "above_valence_edge_in_hse06_ev": {"mean": 0.87, "standard_deviation": 0.23, "sites": 6}, "below_conduction_edge_in_hse06_ev": {"mean": 4.75, "standard_deviation": 0.3, "sites": 6}, "above_valence_edge_by_site_in_hse06_ev": [1.09, 0.82, 0.47, 1.11, 0.87, 0.84], "above_valence_edge_where_all_carriers_are_on_or_beside_the_defect_in_hse06_ev": {"mean": 0.81, "standard_deviation": 0.32, "sites": 3}, "above_valence_edge_in_r2scan_ev": {"mean": 0.23, "standard_deviation": 0.27, "sites": 6}, "notes_on_hse06": ["At 3 of the 6 sites a carrier lies mainly on the film's atoms beyond the defect's first neighbours at charge +1, in a trap that the film has anyway or that the defect made.", "At 3 of the 6 sites the spin changes on the atoms beside the Sn, and hardly on the Sn itself."]}, {"charges": "0/−1", "above_valence_edge_in_hse06_ev": {"mean": 4.44, "standard_deviation": 0.37, "sites": 6}, "below_conduction_edge_in_hse06_ev": {"mean": 1.17, "standard_deviation": 0.39, "sites": 6}, "above_valence_edge_by_site_in_hse06_ev": [5.05, 4.62, 4.54, 4.04, 4.2, 4.21], "above_valence_edge_in_r2scan_ev": {"mean": 3.59, "standard_deviation": 0.38, "sites": 6}}, {"charges": "−1/−2", "above_valence_edge_in_hse06_ev": {"mean": 3.11, "standard_deviation": 0.16, "sites": 6}, "below_conduction_edge_in_hse06_ev": {"mean": 2.5, "standard_deviation": 0.25, "sites": 6}, "above_valence_edge_by_site_in_hse06_ev": [2.89, 3.22, 2.97, 3.31, 3.09, 3.21], "above_valence_edge_in_r2scan_ev": {"mean": 2.36, "standard_deviation": 0.2, "sites": 6}}, {"charges": "0/−2", "above_valence_edge_in_hse06_ev": {"mean": 3.78, "standard_deviation": 0.13, "sites": 6}, "below_conduction_edge_in_hse06_ev": {"mean": 1.84, "standard_deviation": 0.21, "sites": 6}, "above_valence_edge_by_site_in_hse06_ev": [3.97, 3.92, 3.75, 3.68, 3.65, 3.71], "above_valence_edge_in_r2scan_ev": {"mean": 2.98, "standard_deviation": 0.15, "sites": 6}}], "vertical_levels": [{"from_charge": "+1", "to_charge": "0", "above_valence_edge_in_hse06_ev": {"mean": 2.63, "standard_deviation": 0.64, "sites": 3}, "below_conduction_edge_in_hse06_ev": {"mean": 3.01, "standard_deviation": 0.74, "sites": 3}, "above_valence_edge_by_site_in_hse06_ev": [null, null, 2.03, 3.31, null, 2.56], "notes_on_hse06": ["At 3 of the 6 sites there is no value, as a carrier lay away from the defect, the orbital nearest the gap wasn't the defect's, the changed state wasn't found on it, or a calculation failed. The mean leaves such sites out."]}, {"from_charge": "0", "to_charge": "−1", "above_valence_edge_in_hse06_ev": {"mean": 5.5, "standard_deviation": 0.06, "sites": 2}, "below_conduction_edge_in_hse06_ev": {"mean": 0.08, "standard_deviation": 0.02, "sites": 2}, "above_valence_edge_by_site_in_hse06_ev": [null, null, null, 5.46, null, 5.54], "notes_on_hse06": ["At 4 of the 6 sites there is no value, as a carrier lay away from the defect, the orbital nearest the gap wasn't the defect's, the changed state wasn't found on it, or a calculation failed. The mean leaves such sites out."]}, {"from_charge": "−1", "to_charge": "0", "above_valence_edge_in_hse06_ev": {"mean": 2.46, "standard_deviation": 0.49, "sites": 6}, "below_conduction_edge_in_hse06_ev": {"mean": 3.16, "standard_deviation": 0.55, "sites": 6}, "above_valence_edge_by_site_in_hse06_ev": [3.25, 2.66, 1.92, 2.34, 2.01, 2.56]}, {"from_charge": "−1", "to_charge": "−2", "above_valence_edge_in_hse06_ev": {"mean": 4.74, "standard_deviation": 0.41, "sites": 6}, "below_conduction_edge_in_hse06_ev": {"mean": 0.88, "standard_deviation": 0.47, "sites": 6}, "above_valence_edge_by_site_in_hse06_ev": [5.37, 4.92, 4.25, 4.58, 4.4, 4.92]}, {"from_charge": "−2", "to_charge": "−1", "above_valence_edge_in_hse06_ev": {"mean": 1.53, "standard_deviation": 0.53, "sites": 6}, "below_conduction_edge_in_hse06_ev": {"mean": 4.09, "standard_deviation": 0.47, "sites": 6}, "above_valence_edge_by_site_in_hse06_ev": [1.56, 0.75, 1.79, 2.12, 1.89, 1.04]}], "u_by_charge_in_hse06_ev": {"−1": {"mean": -1.33, "standard_deviation": 0.5, "sites": 6}}, "states_in_hse06": [{"charge": "+1", "sites_by_where_its_carriers_lie": {"some trapped elsewhere in the film": 3, "on or beside the defect": 3}, "sites_where_it_is_the_lowest_of_the_charges_tried_somewhere_in_the_gap": 6, "sites_by_unpaired_electrons": {"1": 6}, "sites_by_element_with_most_spin": {"O": 6}, "the_guests_spin_and_bonds_are_of": "the 3 of these sites with no carrier elsewhere", "spin_on_the_added_Sn_where_the_state_has_unpaired_electrons": {"mean": -0.01, "standard_deviation": 0.0, "sites": 3}, "bonds_of_the_added_Sn": {"O": {"mean_number": 6.0, "mean_length_angstrom": 2.1}}, "formation_energy_in_r2scan_ev": {"mean": 5.83, "standard_deviation": 0.36, "sites": 6}}, {"charge": "0", "sites_where_it_is_the_lowest_of_the_charges_tried_somewhere_in_the_gap": 6, "sites_by_unpaired_electrons": {"0": 6}, "bonds_of_the_added_Sn": {"O": {"mean_number": 6.0, "mean_length_angstrom": 2.08}}, "formation_energy_in_r2scan_ev": {"mean": 6.05, "standard_deviation": 0.26, "sites": 6}}, {"charge": "−1", "sites_by_where_its_carriers_lie": {"on or beside the defect": 6}, "sites_where_it_is_the_lowest_of_the_charges_tried_somewhere_in_the_gap": 0, "sites_by_unpaired_electrons": {"1": 6}, "sites_by_element_with_most_spin": {"Sn": 6}, "spin_on_the_added_Sn_where_the_state_has_unpaired_electrons": {"mean": 0.41, "standard_deviation": 0.03, "sites": 6}, "bonds_of_the_added_Sn": {"O": {"mean_number": 4.8, "mean_length_angstrom": 2.17}}, "formation_energy_in_r2scan_ev": {"mean": 9.65, "standard_deviation": 0.3, "sites": 6}}, {"charge": "−2", "sites_by_where_its_carriers_lie": {"on or beside the defect": 6}, "sites_where_it_is_the_lowest_of_the_charges_tried_somewhere_in_the_gap": 6, "sites_by_unpaired_electrons": {"0": 6}, "bonds_of_the_added_Sn": {"O": {"mean_number": 3.5, "mean_length_angstrom": 2.18}, "Hf": {"mean_number": 0.5, "mean_length_angstrom": 3.16}}, "formation_energy_in_r2scan_ev": {"mean": 12.01, "standard_deviation": 0.22, "sites": 6}}], "film": {"cells": 6, "atoms_in_a_cell": {"Hf": 36, "O": 72}, "atoms_of_all_its_cells_by_number_of_bonds_in_r2scan": {"Hf": {"5": 4, "6": 77, "7": 113, "8": 20, "9": 2}, "O": {"2": 9, "3": 265, "4": 152, "5": 6}}, "density_in_r2scan_rvv10_g_per_cm3": 9.64, "static_dielectric_constant_in_r2scan": 19.14, "electronic_dielectric_constant_in_r2scan": 4.52, "gap_in_hse06_ev": 5.62, "gap_in_r2scan_ev": 4.49, "cells_found_to_trap_one_hole_stably_with_nothing_added_in_hse06": "6 of 6", "level_of_that_hole_above_valence_edge_in_hse06_ev": {"mean": 1.0, "standard_deviation": 0.14, "sites": 6}, "cells_found_to_trap_one_electron_stably_with_nothing_added_in_hse06": "5 of 5", "level_of_that_electron_above_valence_edge_in_hse06_ev": {"mean": 5.04, "standard_deviation": 0.13, "sites": 5}}, "run_times": ["a batch of r²SCAN relaxations in our DFT code, 112 runs (108 atoms): 15 to 759 s each on 16 vCPUs (AMD EPYC).", "a batch of HSE06 relaxations in our DFT code, 38 runs (108 atoms): 50 to 1,887 s each on 16 vCPUs (AMD EPYC, Intel Xeon).", "a batch of HSE06 single points in our DFT code, 6 runs (108 atoms): 195 to 611 s each on 16 vCPUs (AMD EPYC, Intel Xeon)."]}